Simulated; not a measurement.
{"formula": "V3Pt", "space_group": "Pm-3n", "property": "plasma frequency and Fermi velocity", "method": {"name": "r²SCAN", "program": "The DFT code and BoltzTraP2 26.3.1", "known_error": "In our tests on 28 metals, its plasma frequencies missed the measured ones by 13% in the median and were mostly too high, most of all in the magnets Fe and FeSn, at 1.7 and 2.6 times the measured."}, "notes": ["BoltzTraP2 interpolated the bands from 777 irreducible k-points. The sums over the Fermi surface are at 300 K, without spin–orbit coupling, averaged over magnetic domains. The plasma frequency is Drude's, unscreened. All electrons are taken to have one mean free path λ, which isn't calculated. Correlations that make electrons heavier are left out.", "These are the figures of the magnetic order that is given, and can change much with that order.", "The remaining notes are on the crystal's structure and ground state.", "r²SCAN can give a metal moments that are too large, or that the real one lacks, and can choose the wrong order."], "structure": {"cell": {"a": 4.794}, "sites": [["V", "6c", 0.25, 0, 0.5], ["Pt", "2a", 0, 0, 0]], "relaxed_in": "r²SCAN", "starting_structure": "a measured one from the Crystallography Open Database"}, "values": {"plasma_frequency_eV": 2.67, "rms_fermi_velocity_1e5_m_per_s": 1.89, "resistivity_times_mean_free_path_1e-16_ohm_m2": 14.3}, "ground_state": {"method": "r²SCAN", "program": "dft", "energy_above_hull_meV_per_atom": 0, "magnetic_order": "antiferromagnetic"}, "run_times": {"this_property": ["r²SCAN single point with band energies, 6 runs (8 atoms, 864 k-points, spin-polarised): from 31 s (bands at 123 k-points) to 2.4 min (bands at 389 k-points) on 16 vCPUs (AMD EPYC), summing to 6.2 min.", "BoltzTraP2, band interpolation and Boltzmann transport, 3 runs (8 atoms): from 6 s (12 bands, 123 irreducible k-points) to 13 s (16 bands, 777 irreducible k-points) on 4 vCPUs (AMD EPYC), summing to 26 s.", "Together these used 1.7 vCPU-hours."]}}